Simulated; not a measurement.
{"formula": "Li3ScRh2O6", "space_group": "C2/m", "property": "relaxed structure and formation energy", "method": {"name": "r²SCAN", "program": "dft", "known_error": "On oxides and halides in our tests, it missed measured formation enthalpies by 0.07 eV per atom and volumes by 1% on average. Its competing phases and elements may have used any of our builds. Put on one zero, their energies agreed within 0.13 meV per atom in nine of ten, but about one magnetic run in fifty ended in another state."}, "notes": ["A learned potential took the relaxation's first steps, and DFT finished it. No distortion of lower symmetry was looked for, except any that an order of spins or orbitals brings, so the crystal may be unstable against one.", "The hull is built from a list of measured and predicted phases of these elements, in the same method. Most of those were relaxed by a learned potential and then loosely by DFT, which in a few left the potential's cell as it was.", "In our tests the cohesive energies of 22 transition metals missed by 0.4 eV per atom on average, and a compound carries its elements' errors in proportion.", "A label such as Li1 counts that element's sites, in the structure's order.", "The formation energy is relative to bcc Li, hcp Sc (ferromagnetic in r²SCAN, unlike the real metal; the moments lower that metal by about 40 meV per Sc atom), fcc Rh and O₂ molecules.", "Our list of phases has no other structure of this formula, so none was compared.", "In our tests on compounds of Rh, Ir, Pd, Pt or Au with oxygen or a halogen, the gap in r²SCAN was typically 30 to 50% narrower than HSE06's, which may itself be too wide."], "values": {"formation_energy_eV_per_atom": -2.032, "energy_above_hull_meV_per_atom": 1, "cohesive_energy_eV_per_atom": 5.09, "band_gap_eV": 1.87, "gap_is_direct": false, "least_direct_gap_eV": 2.07, "density_g_per_cm3": 5.35, "volume_Å3_per_atom": 9.52, "magnetic_order": "none", "dimensions_of_bonding": 3, "is_polar": false, "nearest_neighbours_Å": {"Li–O": 2.02, "Rh–O": 2.05, "Sc–O": 2.1}, "neighbours": {"Li1 and Li2": "6 O at 2.02 to 2.21 Å [LiO₆ octahedron]", "Sc": "6 O (4 at 2.10 and 2 at 2.11 Å) [ScO₆ octahedron, angles 87 to 93°]", "Rh": "6 O at 2.05 to 2.10 Å [RhO₆ octahedron, angles 84 to 96°]", "O1": "3 Li (1 at 2.02 and 2 at 2.21 Å), 2 Rh at 2.07 Å and 1 Sc at 2.11 Å", "O2": "3 Rh (1 at 2.05 and 2 at 2.06 Å) and 3 Li (1 at 2.16 and 2 at 2.20 Å)", "O3": "1 Rh at 2.10 Å, 2 Sc at 2.10 Å and 3 Li (1 at 2.12 and 2 at 2.17 Å)"}, "shortest_distances_of_other_pairs_Å": {"Li–Li": 2.95, "Li–Rh": 2.95, "Sc–Rh": 2.95, "Li–Sc": 2.97, "Rh–Rh": 3.03, "Sc–Sc": 3.06}, "lowest_mixture_of_other_formulas": [{"formula": "LiRhO2", "space_group": "R-3m", "share_of_atoms": 0.667, "formation_energy_eV_per_atom": -1.425, "structure_is_from": "the Materials Project"}, {"formula": "LiScO2", "space_group": "I4_1/amd", "share_of_atoms": 0.333, "formation_energy_eV_per_atom": -3.247, "structure_is_from": "the Materials Project"}], "energy_above_that_mixture_meV_per_atom": 1}, "structure": {"cell": {"a": 12.917, "b": 3.064, "c": 5.945, "beta": 103.91}, "sites": [["Li", "2a", 0, 0, 0], ["Li", "4i", 0.3295, 0, 0.6707], ["Sc", "2c", 0, 0, 0.5], ["Rh", "4i", 0.3349, 0, 0.1711], ["O", "4i", 0.1686, 0, 0.5969], ["O", "4i", 0.1717, 0, 0.0643], ["O", "4i", 0.498, 0, 0.7414]], "relaxed_in": "r²SCAN", "before_relaxation": {"source": "a calculated one from the Alexandria database", "space_group": "C2/m", "cell": {"a": 13.096, "b": 3.105, "c": 6.017, "beta": 103.95}, "sites": [["Li", "2a", 0, 0, 0], ["Li", "4i", 0.3295, 0, 0.6701], ["Sc", "2c", 0, 0, 0.5], ["Rh", "4i", 0.3353, 0, 0.1725], ["O", "4i", 0.168, 0, 0.5953], ["O", "4i", 0.1722, 0, 0.0629], ["O", "4i", 0.4975, 0, 0.7402]]}}, "notes_on_the_results": {"notes": ["Through its 6 O, Li1 shares edges with 6 Li, 2 Sc and 4 Rh, and corners with 4 Sc and 2 Rh. Through its 6 O, Li2 shares edges with 6 Li, 2 Sc and 4 Rh, and corners with 1 Sc and 5 Rh. Through its 6 O, Sc shares edges with 6 Li, 2 Sc and 4 Rh, and corners with 6 Li. Through its 6 O, Rh shares edges with 6 Li, 2 Sc and 4 Rh, and corners with 6 Li.", "No moments survive from a start with parallel spins.", "The band gap is indirect, from the zone-boundary point k = (1, 0, 0) to a point near k = (0.03, 0.3, 0.49). The least direct gap lies at a point near k = (0, 0.27, 0.5). Here k is in the reciprocal axes of the conventional cell."]}, "run_times": {"relaxation_and_ground_state": ["The learned potential PET-MAD, first guess at the structure, which DFT may not use (12 atoms): 19 s on 4 vCPUs (AMD EPYC).", "r²SCAN single point, 2 runs (12 atoms): 12 s (405 k-points) and 16 s (96 k-points, spin-polarised) on 4 vCPUs.", "r²SCAN relaxation (12 atoms, 96 k-points, 6 steps): 10 s on 4 vCPUs (AMD EPYC).", "r²SCAN single point with band energies (12 atoms, 96 k-points, bands at 180 k-points): 8 s on 16 vCPUs (Intel Xeon).", "r²SCAN single point with band energies, 2 runs (12 atoms, 96 k-points): 7 s (bands at 57 k-points) and 10 s (bands at 41 k-points) on 4 vCPUs (Intel Xeon).", "Together these used 7.1 vCPU-minutes."]}}